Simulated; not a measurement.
{"series": "Loss of C2H4 from MCl5(C2H4) as a neutral molecule, in the gas", "what_changes": "the central atom, M", "about": "These values are gathered from the members' own records, and the series may have further members that aren't given here. A pair of members is compared in the methods that have both. The methods disagree on it if two put it in opposite orders, each by more than any stated margin, and it's otherwise too close to tell if one is within that margin. Signs are counted likewise. A percentage is null where the mean size is within the margin. Agreement between methods doesn't show that they're right.", "quantities": [{"quantity": "the reaction's enthalpy at 298 K, in kJ/mol", "methods_and_checks": ["Single points, in Gaussian bases, on PBE0-D3(BJ) structures, with shared vibrational and spin–orbit terms. CCSD(T) is in a triple-zeta basis, with MP2's correction to quadruple zeta. A member may never have been made. The check that follows covers only the members that are marked as within it. On 25 measured binding enthalpies of neutral ligands (mostly CO on transition metals, and amines and ethers on group 13), ωB97M-V is off by a mean of 13 kJ/mol (12%), and misses the marks that were set beforehand."], "members": [{"member": "NbCl5(C2H4)", "ωB97M-V": 25.1, "PBE0-D3(BJ)": 24.7, "r²SCAN-D4": 21.9, "ωB97M(2)": 26.5, "CCSD(T)": 23.8}, {"member": "TaCl5(C2H4)", "ωB97M-V": 28.1, "PBE0-D3(BJ)": 27.0, "r²SCAN-D4": 23.1, "ωB97M(2)": 29.6, "CCSD(T)": 25.0}, {"member": "MoCl5(C2H4)", "note": "It's within the check.", "ωB97M-V": 22.1, "PBE0-D3(BJ)": 24.9, "r²SCAN-D4": 23.9, "ωB97M(2)": 27.6, "CCSD(T)": 22.8}, {"member": "WCl5(C2H4)", "note": "It's within the check. WCl5 has a degenerate ground state, whose spin–orbit lowering (about 13 kJ/mol to first order) is treated only roughly, and may be missed in part or wholly. Every method shares that error.", "ωB97M-V": 30.1, "PBE0-D3(BJ)": 33.4, "r²SCAN-D4": 32.4, "ωB97M(2)": 36.6, "CCSD(T)": 29.4}], "agreement": {"margin": 4.0, "all methods": {"on_each_member's_sign": {"agree": 4, "disagree": 0}, "on_each_pair's_order": {"agree": 2, "disagree": 0, "too_close_to_tell": 4}}, "PBE0-D3(BJ) against ωB97M-V": {"on_each_member's_sign": {"agree": 4, "disagree": 0}, "on_each_pair's_order": {"agree": 2, "disagree": 0, "too_close_to_tell": 4}, "mean_difference": 1.15, "mean_absolute_difference_as_percent_of_the_mean_size": 7.2, "mean_absolute_difference_in_changes_between_members_as_percent_of_their_mean_size": 60.7}, "r²SCAN-D4 against ωB97M-V": {"on_each_member's_sign": {"agree": 4, "disagree": 0}, "on_each_pair's_order": {"agree": 2, "disagree": 0, "too_close_to_tell": 4}, "mean_difference": -1.03, "mean_absolute_difference_as_percent_of_the_mean_size": 11.7, "mean_absolute_difference_in_changes_between_members_as_percent_of_their_mean_size": 99.6}, "ωB97M(2) against ωB97M-V": {"on_each_member's_sign": {"agree": 4, "disagree": 0}, "on_each_pair's_order": {"agree": 2, "disagree": 0, "too_close_to_tell": 4}, "mean_difference": 3.72, "mean_absolute_difference_as_percent_of_the_mean_size": 14.1, "mean_absolute_difference_in_changes_between_members_as_percent_of_their_mean_size": 71.5}, "CCSD(T) against ωB97M-V": {"on_each_member's_sign": {"agree": 4, "disagree": 0}, "on_each_pair's_order": {"agree": 2, "disagree": 0, "too_close_to_tell": 4}, "mean_difference": -1.1, "mean_absolute_difference_as_percent_of_the_mean_size": 5.5, "mean_absolute_difference_in_changes_between_members_as_percent_of_their_mean_size": 44.4}}}]}